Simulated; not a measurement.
{"formula": "FrYbCuS3", "space_group": "Cmcm", "property": "band gap", "method": {"name": "HSE06, without phonons or spin–orbit coupling", "program": "dft", "known_error": "In our tests on 44 magnetic insulators of 3d metals, HSE06 missed the measured gap, mostly an edge of absorption, by 0.7 eV on average, and was usually too wide."}, "notes": ["Whether the gap is direct is judged in the zone of the magnetic cell, which is twice as large as the crystal's primitive cell and folds its bands.", "HSE06 with spin–orbit coupling isn't set up here for magnets.", "Spin–orbit coupling, which is left out, splits a partly filled f shell, and may change this gap markedly.", "The remaining notes are on the crystal's structure and ground state.", "Nearly all the compounds of Fr from which the hull is built are copies of like elements' compounds, so a missing competing phase is likelier than usual.", "r²SCAN binds trivalent Yb too weakly, by about 0.6 eV for each Yb atom beyond its usual error, and divalent YbCl₂ by 0.4, in our tests against measurement. It also puts Yb's filled 4f levels too high, which narrows the gap of a compound of divalent Yb or closes it.", "r²SCAN+rVV10 can give a metal moments that are too large, or that the real one lacks, and can choose the wrong order."], "caution": "The crystal's structure or ground state is in some doubt; see the notes after the results.", "values": {"band_gap_eV": 0.7, "gap_type": "indirect", "least_direct_gap_eV": 1.16, "band_gap_with_spin_orbit_eV": null, "sizes_of_the_largest_moments_within_atomic_spheres_μB": {"Yb": 0.97, "Cu": 0.47, "S": 0.15}}, "structure": {"cell": {"a": 3.918, "b": 15.3, "c": 10.401}, "sites": [["Fr", "4c", 0, 0.2649, 0.25], ["Yb", "4a", 0, 0, 0], ["Cu", "4c", 0, 0.545, 0.25], ["S", "4c", 0, 0.9621, 0.25], ["S", "8f", 0, 0.3855, 0.5582]], "relaxed_in": "r²SCAN+rVV10", "starting_structure": "a guess, made by putting other elements into another crystal's structure, with its cell estimated from like compounds, by learned potentials and a fit to DFT's volumes"}, "ground_state": {"method": "r²SCAN+rVV10", "program": "dft", "energy_above_hull_meV_per_atom": 18, "band_gap_eV": 0.0, "band_gap_with_spin_orbit_eV": 0.0, "magnetic_order": "antiferromagnetic", "kind_of_order_is_decided_in_this_method": false}, "notes_on_the_results": {"notes": ["The structure was relaxed as a metal's, since r²SCAN+rVV10 leaves it no gap.", "The remaining notes are on the crystal's structure and ground state.", "The magnetic order is undecided, since the lowest states are too close to rank with confidence.", "With an open 4f shell on Yb, the crystal may really have a gap: in our tests r²SCAN left none in NaYbS₂, to which HSE06 gave 2.2 eV.", "Spin–orbit coupling takes the ground state's density of states at the Fermi level from 0.50 to 0.62 per eV per atom."]}, "run_times": {"this_property": ["HSE06 single point with band energies, 4 runs (24 atoms, 10 k-points, spin-polarised): from 21 min (bands at 6 k-points) to 25 min (bands at 10 k-points) on 32 vCPUs (Intel Xeon), summing to 90 min.", "PBEsol+U single point (24 atoms, 6 k-points, spin-polarised): 1.9 min on 4 vCPUs (Intel Xeon).", "HSE06 single point (24 atoms, 10 k-points, spin-polarised): 15 min on 32 vCPUs (Intel Xeon).", "Together these used 56 vCPU-hours."]}}